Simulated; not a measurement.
{"formula": "Ca5YZn6", "space_group": "Cmmm", "property": "plasma frequency and Fermi velocity", "method": {"name": "r²SCAN", "program": "The DFT code and BoltzTraP2 26.3.1", "known_error": "In our tests on 28 metals, its plasma frequencies missed the measured ones by 13% in the median and were mostly too high, most of all in the magnets Fe and FeSn, at 1.7 and 2.6 times the measured."}, "notes": ["BoltzTraP2 interpolated the bands from 5941 irreducible k-points. The sums over the Fermi surface are at 300 K, without spin–orbit coupling. The plasma frequency is Drude's, unscreened. All electrons are taken to have one mean free path λ, which isn't calculated. Correlations that make electrons heavier are left out."], "structure": {"cell": {"a": 5.132, "b": 15.415, "c": 7.273}, "sites": [["Ca", "2a", 0, 0, 0], ["Ca", "4i", 0, 0.3331, 0], ["Ca", "4j", 0, 0.3314, 0.5], ["Y", "2d", 0, 0, 0.5], ["Zn", "4l", 0, 0.5, 0.2679], ["Zn", "8n", 0, 0.1622, 0.2564]], "relaxed_in": "r²SCAN", "starting_structure": "a calculated one from the Alexandria database"}, "values": {"plasma_frequency_eV": 4.67, "rms_fermi_velocity_1e5_m_per_s": 5.8, "resistivity_times_mean_free_path_1e-16_ohm_m2": 14.1, "lowest_plasma_frequency_eV": 4.36, "highest_plasma_frequency_eV": 4.89, "resistivity_times_mean_free_path_along_best_axis_1e-16_ohm_m2": 13.1, "resistivity_times_mean_free_path_along_worst_axis_1e-16_ohm_m2": 14.9}, "ground_state": {"method": "r²SCAN", "program": "dft", "energy_above_hull_meV_per_atom": 22, "magnetic_order": "none"}, "notes_on_the_results": {"notes": ["The plasma frequency is 4.89 eV along a, 4.73 along b and 4.36 along c, with a root mean square of 4.67. On their own k-mesh, these sums have 0.59 states per eV and atom at the Fermi level.", "The resistivity times λ is 13.1 × 10⁻¹⁶ Ω m² along a, 14.3 along b and 14.9 along c, with a harmonic mean of 14.1."]}, "run_times": {"this_property": ["r²SCAN single point with band energies, 13 runs (12 atoms, 160 k-points): from 10 s (bands at 60 k-points) to 81 s (bands at 2,236 k-points) on 16 vCPUs (AMD EPYC), summing to 7.5 min.", "BoltzTraP2, band interpolation and Boltzmann transport, 5 runs (12 atoms): from 4 s (8 bands, 60 irreducible k-points) to 32 s (9 bands, 2,236 irreducible k-points) on 4 vCPUs (AMD EPYC), summing to 57 s.", "BoltzTraP2, band interpolation and Boltzmann transport (12 atoms, 9 bands, 5,941 irreducible k-points): 97 s on 32 vCPUs (AMD EPYC).", "Together these used 2.9 vCPU-hours."]}}